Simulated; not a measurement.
{"formula": "Eu(ClO4)3", "space_group": "P6_3/m", "property": "band gap and magnetic moments under pressure", "method": {"name": "r²SCAN, from cells of slightly less and more volume with the shape and atoms relaxed, at 0 K", "program": "dft", "known_error": "In our tests of r²SCAN on nine mostly stiff crystals without moments, the gap's dE/d ln V was on average 1.0 eV from the measured one and its dE/dP 7 meV per GPa, though a soft crystal's error per GPa can be many times that, and those tests say nothing of a magnet's slopes."}, "notes": ["The remaining notes are on the crystal's structure and ground state.", "r²SCAN puts Eu's filled 4f levels too high, which narrows the gap of a compound of divalent Eu or closes it, and its volume can be 5% too small. It also binds trivalent Eu too weakly, by about 0.6 eV for each Eu atom beyond its usual error, in our test against measurement.", "Beside the open 4f shell of trivalent Ce, Eu or Yb, the gap in r²SCAN usually opens at the 4f levels, and was 4 to 8 times too narrow in our tests on five oxides.", "r²SCAN can choose the wrong magnetic order, or give one to a crystal that really has none."], "caution": "The crystal's structure or ground state is in some doubt; see the notes after the results.", "values": {"gap_slope_with_pressure_meV_per_GPa": 40.5, "gap_slope_with_log_volume_eV": -1.0, "least_direct_gap_slope_with_log_volume_eV": -1.0, "log_moment_slope_with_log_volume": 0.16, "hydrostatic_bulk_modulus_GPa": 24.8}, "structure": {"cell": {"a": 9.317, "c": 5.79}, "sites": [["Eu", "2c", "1/3", "2/3", 0.25], ["Cl", "6h", 0.3876, 0.0945, 0.25], ["O", "6h", 0.0241, 0.4696, 0.25], ["O", "6h", 0.2134, 0.0176, 0.25], ["O", "12i", 0.2007, 0.7451, 0.5476]], "relaxed_in": "r²SCAN", "starting_structure": "a measured one from the Crystallography Open Database"}, "ground_state": {"method": "r²SCAN", "program": "dft", "energy_above_hull_meV_per_atom": 124, "band_gap_eV": 0.16, "magnetic_order": "ferromagnetic", "kind_of_order_is_decided_in_this_method": false}, "notes_on_the_results": {"notes": ["With 1% less and more volume (steps of 0.01 in ln V), and the shape and atoms relaxed, in the same magnetic order, the pressure changes by +0.26 and −0.24 GPa, which is a bulk modulus of 24.8 GPa. Each 1% of volume changes a by 0.52% and c by −0.03%.", "The r²SCAN gap changes by +10 meV when squeezed and by −10 meV when stretched, so dE/d ln V is −1.00 eV and dE/dP is 40.5 meV per GPa.", "The gap stays direct, so the least direct gap has nearly the same slope.", "The integral of the spin density's size, which is 0.40 μB per atom, changes by −0.16% when squeezed and by +0.16% when stretched, so d ln m/d ln V is 0.16. The net moment doesn't change.", "The remaining notes are on the crystal's structure and ground state.", "Learned potentials relaxed some other structures of this formula and put them higher, and DFT didn't calculate them, so one may still be lower.", "Its Eu has a moment of about 6 μB, which marks it as trivalent, or nearly so. The real trivalent ion has no moment in its ground state, since its orbital moment, which is left out here, cancels its spin. r²SCAN also puts its one empty majority-spin 4f level at or just above the Fermi level, which closes any real gap or makes it far too narrow.", "The magnetic order is undecided, since the lowest states are too close to rank with confidence.", "A distortion to a lower symmetry shifts atoms by up to 0.02 Å, which is averaged out in the structure that is given."]}, "run_times": {"this_property": ["r²SCAN relaxation in a fixed cell, 7 runs (32 atoms, 96 k-points, spin-polarised): from 61 s (1 step) to 2.4 min (6 steps) on 16 vCPUs (AMD EPYC), summing to 12 min.", "r²SCAN single point with band energies, 3 runs (32 atoms, 96 k-points, spin-polarised): from 74 s (bands at 126 k-points) to 85 s (bands at 116 k-points) on 16 vCPUs, summing to 4.0 min.", "Together these used 4.3 vCPU-hours."]}}